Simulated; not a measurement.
{"formula": "Na2CoGeO4", "space_group": "Pmn2_1", "property": "phonon spectrum", "method": {"name": "harmonic phonons by finite displacements in r²SCAN+U", "program": "The DFT code for the forces and phonopy 4.13 for the interpolation, with our own scripts for the force constants and sums", "known_error": "In our tests of r²SCAN on magnetic insulators, mostly with a U, the highest optical frequency at Γ, without any longitudinal shift, was typically 1% from the measured one and at worst 35% (17 crystals), and the entropy, which lacks the spins' part, up to 22% too low (4)."}, "notes": ["The force constants are from frozen waves at 8 distinct wavevectors, on a superlattice that is at least 10 Å across.", "Its magnetic state has less symmetry than its space group, as has any distortion that comes with it, which can split modes, and where it makes two kinds of one named point, the softer is listed.", "The LO–TO splitting is from Born charges and ε∞ found by perturbation theory with PBEsol+U, on the crystal as relaxed in PBEsol+U, with a U of 3.32 eV on Co, so the longitudinal modes and the highest frequency are less sure than the rest.", "The optical frequencies at Γ are without the shift of the longitudinal modes.", "The sums over the modes are given whether or not the crystal survives to each temperature, and leave out anharmonicity, thermal expansion and the spins' part.", "An instability between the calculated wavevectors could be missed, as could a weak one to a uniform strain.", "The Debye temperature is that of a Debye spectrum with the same mean frequency, and can lie far from the usual one, which rests on the sound waves.", "The dispersion's lines are in the reciprocal axes of the conventional cell, and run from Γ up to the wave that doubles the primitive cell. A point with * is interpolated, which is least sure for the lowest branches, and can make a real mode imaginary. At ζ = 0 the longitudinal modes have their shift for that direction. The moments make some equivalent directions unlike. Each line is only one of those, and its indices don't say which.", "Wavevectors q are in the reciprocal axes of the conventional cell.", "The remaining notes are on the crystal's structure and ground state.", "A real form can lie above another if it is made at high pressure or temperature. DFT can also misrank two forms, as r²SCAN puts rutile above anatase, and hcp Co above bcc.", "In our tests on oxides, the gap in r²SCAN with a U missed measured ones by 0.5 eV on average, and was about as often too wide as too narrow.", "r²SCAN+U can choose the wrong magnetic order, or give one to a crystal that really has none."], "caution": "Some of these results are doubtful; see the notes after them.", "structure": {"cell": {"a": 6.395, "b": 6.217, "c": 5.347}, "sites": [["Na", "4b", 0.2466, 0.1638, 0], ["Co", "2a", 0, 0.353, 0.491], ["Ge", "2a", 0, 0.655, 0.9861], ["O", "2a", 0, 0.3991, 0.1241], ["O", "2a", 0, 0.6313, 0.6589], ["O", "4b", 0.2285, 0.8018, 0.0692]], "relaxed_in": "r²SCAN+U (U = 2.3 eV on Co)", "starting_structure": "a calculated one from the Materials Project"}, "values": {"has_imaginary_modes": null, "highest_frequency_cm-1": 798, "optical_frequencies_at_gamma_cm-1": [83, 103, 117, 123, 129, 145, 161, 166, 187, 200, 200, 200, 208, 221, 244, 246, 259, 259, 266, 266, 279, 287, 289, 328, 330, 340, 349, 363, 373, 390, 417, 423, 434, 454, 460, 496, 503, 655, 667, 680, 707, 719, 723, 750, 768], "highest_longitudinal_frequency_at_gamma_cm-1": 795, "frequencies_at_zone_boundary_cm-1": {"q = (0, 1/2, 0)": [11, 63, 85, 109, 111, 117, 118, 131, 132, 141, 155, 176, 191, 193, 199, 219, 230, 233, 247, 251, 256, 266, 268, 290, 290, 291, 334, 336, 339, 347, 358, 374, 390, 419, 427, 430, 460, 464, 523, 528, 655, 665, 688, 704, 719, 729, 753, 798], "q = (0, 0, 1/2)": [63, 63, 80, 80, 103, 103, 113, 113, 130, 130, 135, 135, 185, 185, 204, 204, 213, 213, 251, 251, 279, 279, 296, 296, 297, 297, 335, 335, 350, 350, 364, 364, 416, 416, 447, 447, 472, 472, 494, 494, 660, 660, 688, 688, 748, 748, 778, 778], "q = (1/2, 0, 0)": [64, 64, 69, 69, 136, 136, 144, 144, 170, 170, 184, 184, 185, 185, 197, 197, 225, 225, 242, 242, 271, 271, 275, 275, 287, 287, 329, 329, 349, 349, 378, 378, 420, 420, 436, 436, 464, 464, 496, 496, 671, 671, 719, 719, 732, 732, 761, 761], "q = (0, 1/2, 1/2)": [69, 69, 88, 88, 105, 105, 127, 127, 134, 134, 158, 158, 170, 170, 180, 180, 198, 198, 263, 263, 282, 282, 287, 287, 301, 301, 338, 338, 348, 348, 362, 362, 410, 410, 434, 434, 479, 479, 505, 505, 660, 660, 692, 692, 749, 749, 772, 772], "q = (1/2, 1/2, 0)": [83, 83, 97, 97, 125, 125, 137, 137, 179, 179, 183, 183, 192, 192, 207, 207, 218, 218, 239, 239, 250, 250, 261, 261, 297, 297, 334, 334, 346, 346, 376, 376, 415, 415, 441, 441, 456, 456, 507, 507, 671, 671, 708, 708, 723, 723, 772, 772], "q = (1/2, 0, 1/2)": [84, 84, 99, 99, 108, 108, 127, 127, 135, 135, 165, 165, 188, 188, 202, 202, 210, 210, 236, 236, 270, 270, 276, 276, 309, 309, 334, 334, 352, 352, 380, 380, 416, 416, 451, 451, 468, 468, 493, 493, 667, 667, 689, 689, 755, 755, 770, 770], "q = (1/2, 1/2, 1/2)": [88, 88, 99, 99, 127, 128, 142, 142, 153, 153, 157, 157, 172, 172, 179, 179, 233, 233, 245, 245, 262, 262, 263, 263, 308, 308, 338, 338, 345, 345, 372, 372, 408, 408, 452, 452, 471, 471, 500, 500, 671, 671, 690, 690, 758, 758, 763, 763]}, "dispersion_cm-1": {"(ζ, 0, 0)": {"ζ = 0": [0, 0, 0, 83, 103, 117, 123, 129, 145, 161, 166, 187, 200, 200, 200, 208, 221, 244, 246, 259, 265, 266, 276, 279, 287, 289, 328, 330, 343, 349, 363, 390, 417, 423, 434, 446, 454, 460, 496, 503, 667, 680, 707, 719, 723, 737, 750, 768], "ζ = 1/4*": [25, 33, 79, 100, 107, 120, 120, 137, 158, 171, 174, 184, 190, 196, 198, 204, 215, 234, 254, 256, 260, 270, 276, 282, 283, 285, 327, 333, 346, 346, 369, 387, 418, 422, 432, 442, 459, 462, 495, 500, 667, 677, 714, 719, 724, 736, 755, 766], "ζ = 1/2": [64, 64, 69, 69, 136, 136, 144, 144, 170, 170, 184, 184, 185, 185, 197, 197, 225, 225, 242, 242, 271, 271, 275, 275, 287, 287, 329, 329, 349, 349, 378, 378, 420, 420, 436, 436, 464, 464, 496, 496, 671, 671, 719, 719, 732, 732, 761, 761]}, "(0, ζ, 0)": {"ζ = 0": [0, 0, 0, 83, 103, 117, 123, 129, 145, 161, 166, 187, 200, 200, 200, 208, 221, 244, 247, 259, 261, 266, 267, 279, 287, 305, 328, 330, 339, 349, 363, 373, 390, 421, 423, 434, 454, 477, 503, 534, 655, 667, 680, 710, 719, 731, 750, 795], "ζ = 1/4*": [8, 39, 75, 84, 109, 120, 121, 140, 141, 152, 156, 161, 193, 200, 203, 213, 226, 240, 244, 263, 266, 266, 274, 281, 284, 294, 331, 332, 339, 349, 360, 374, 389, 420, 427, 431, 456, 470, 512, 532, 655, 666, 684, 708, 719, 730, 752, 796], "ζ = 1/2": [11, 63, 85, 109, 111, 117, 118, 131, 132, 141, 155, 176, 191, 193, 199, 219, 230, 233, 247, 251, 256, 266, 268, 290, 290, 291, 334, 336, 339, 347, 358, 374, 390, 419, 427, 430, 460, 464, 523, 528, 655, 665, 688, 704, 719, 729, 753, 798]}, "(0, 0, ζ)": {"ζ = 0": [0, 0, 0, 83, 103, 117, 123, 129, 145, 161, 166, 187, 200, 200, 201, 208, 229, 244, 246, 259, 259, 267, 274, 279, 289, 294, 330, 339, 343, 349, 363, 373, 390, 417, 434, 454, 460, 475, 496, 504, 655, 667, 683, 707, 723, 750, 768, 787], "ζ = 1/4*": [35, 46, 79, 81, 102, 112, 118, 132, 133, 136, 137, 162, 176, 200, 202, 208, 218, 243, 245, 256, 270, 279, 286, 286, 289, 299, 331, 339, 347, 348, 363, 368, 400, 429, 429, 455, 464, 474, 495, 500, 656, 665, 683, 697, 736, 750, 770, 785], "ζ = 1/2": [63, 63, 80, 80, 103, 103, 113, 113, 130, 130, 135, 135, 185, 185, 204, 204, 213, 213, 251, 251, 279, 279, 296, 296, 297, 297, 335, 335, 350, 350, 364, 364, 416, 416, 447, 447, 472, 472, 494, 494, 660, 660, 688, 688, 748, 748, 778, 778]}}, "density_of_states": {"bin_width_cm-1": 40, "percent_of_modes": [1, 3, 8, 10, 10, 6, 10, 6, 8, 5, 6, 6, 4, 0, 0, 0, 4, 4, 5, 3]}, "mean_frequency_cm-1": 340, "mean_frequency_by_element_cm-1": {"Na": 219, "Co": 202, "Ge": 292, "O": 447}, "debye_temperature_of_the_mean_frequency_K": 652, "widest_gap_cm-1": 121, "branch_groups": [{"branches": 26, "range_cm-1": [0, 309], "kinetic_energy_percent": {"Na": 42, "O": 22, "Co": 19, "Ge": 16}}, {"branches": 12, "range_cm-1": [327, 479], "kinetic_energy_percent": {"O": 80}}, {"branches": 2, "range_cm-1": [493, 534], "kinetic_energy_percent": {"O": 85}}, {"branches": 8, "range_cm-1": [655, 798], "kinetic_energy_percent": {"O": 86, "Ge": 13}}], "zero_point_energy_meV_per_atom": 63.2, "vibrational_free_energy_meV_per_atom": {"50 K": 63, "100 K": 61, "200 K": 51, "298 K": 34, "600 K": -58, "1000 K": -234}, "vibrational_entropy_J_per_K_mol_atoms": {"50 K": 1.4, "100 K": 5.3, "200 K": 13.8, "298 K": 20.9, "600 K": 36.0, "1000 K": 48.2}, "isochoric_heat_capacity_J_per_K_mol_atoms": {"50 K": 3.2, "100 K": 8.6, "200 K": 15.9, "298 K": 19.5, "600 K": 23.2, "1000 K": 24.3}, "isochoric_specific_heat_at_298_K_J_per_g_K": 0.646, "mean_on_site_force_constant_N_per_m": {"Na": 74, "Co": 188, "Ge": 570, "O": 228}, "rms_displacement_along_one_axis_at_298_K_Å": null, "rms_displacement_along_one_axis_at_0_K_Å": null, "rms_displacement_by_axis_at_298_K_Å": null}, "ground_state": {"method": "r²SCAN+U", "program": "dft", "energy_above_hull_meV_per_atom": 28, "magnetic_order": "antiferromagnetic"}, "notes_on_the_results": {"notes": ["The mode of 11 cm⁻¹ at q = (0, 1/2, 0) is within the calculation's noise of zero, and so might be imaginary.", "The zone's boundary is listed only where a wave doubles the cell. The softest mode there has 30% of its kinetic energy on Ge, 27% on O, 25% on Co and 18% on Na, and moves the atoms mostly along a.", "A mode at Γ or on the zone's boundary is too soft, beside the calculation's noise, to be sure of its frequency or that it's real, so the displacements are unsettled and may be far off, and the sums at 50 to 200 K are less sure than the rest.", "The forces are those of its calculated antiferromagnetic order at 0 K.", "The remaining notes are on the crystal's structure and ground state.", "The crystal lies 28 meV per atom above another structure of this formula, a measured one (COD 1530341) in space group Pc."]}, "run_times": {"this_property": ["r²SCAN+U single point, 217 runs (spin-polarised): from 40 s (32 atoms, 64 k-points) to 3.8 min (64 atoms, 32 k-points) on 16 vCPUs (Intel Xeon), summing to 6.2 h.", "PBEsol+U single point, 3 runs (32 atoms, spin-polarised): from 21 s (24 k-points) to 2.2 min (90 k-points) on 4 vCPUs, summing to 2.9 min.", "PBEsol+U search for the lowest filling of the orbitals (32 atoms, 8 k-points, spin-polarised, light settings): 62 s on 4 vCPUs (Intel Xeon 6975P-C).", "PBEsol+U relaxation (32 atoms, 24 k-points, spin-polarised, 5 steps): 35 s on 4 vCPUs (AMD EPYC 9R45).", "PBEsol+U single point with band energies, 2 runs (32 atoms, 90 k-points, spin-polarised): 4.3 min (bands at 72 k-points) and 6.3 min (bands at 5 k-points) on 4 vCPUs.", "PBEsol+U DFPT permittivity and Born charges with their ground state (32 atoms, 48 k-points, further k-points of its own for the field's response, spin-polarised): 3.0 min on 16 vCPUs (Intel Xeon 6975P-C).", "phonopy, phonon spectrum and thermal properties from given force constants (16 atoms): 5 s on 4 vCPUs (AMD EPYC).", "phonopy, phonon density of states from given force constants (16 atoms): 3 s on 4 vCPUs (AMD EPYC).", "phonopy, phonon dispersion from given force constants (16 atoms): 2 s on 4 vCPUs (AMD EPYC).", "Together these used 102 vCPU-hours."]}}